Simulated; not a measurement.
{"formula": "InNb3O9", "space_group": "P2_1", "property": "Bader charges", "method": {"name": "r²SCAN, with Bader's analysis of the density", "program": "our DFT code", "known_error": "In our tests on over 100 crystals, our DFT code's and VASP's mean charges of an element differed by 0.01 e in the median, and by about 0.3 e at most, in perchlorates, where our DFT code's match a calculation with all the electrons."}, "notes": ["Sites are numbered by element in the order of the structure's list, and are given only where an element's atoms differ by 0.05 e or more.", "A Bader charge is not an oxidation state: in a salt it's usually smaller, and in an alloy it also counts how the atoms share the space.", "Our own script averages the atoms' charges, and gives any maximum of the density on a bond between two like atoms of a non-metal or metalloid to those atoms.", "The remaining notes are on the crystal's structure and ground state.", "In a wide-gap oxide of Ti, V, Nb, Ta, Mo or W, the gap in r²SCAN is typically 0 to 15% below the measured edge of absorption, by our tests."], "values": {"mean_charges_e": {"In": 2.04, "Nb": 2.88, "O": -1.19}, "charges_of_unlike_sites_e": {"O1": -1.08, "O2": -1.21, "O3": -1.18, "O4": -1.28, "O5": -1.28, "O6": -1.11, "O7": -1.12, "O8": -1.21, "O9": -1.23}, "mean_basin_volumes_Å3": {"In": 11.9, "Nb": 9.1, "O": 13.2}}, "structure": {"cell": {"a": 5.095, "b": 7.496, "c": 8.265, "beta": 91.67}, "sites": [["In", "2a", 0.0255, 0, 0.4447], ["Nb", "2a", 0.0096, 0.1989, 0], ["Nb", "2a", 0.4703, 0.7595, 0.6941], ["Nb", "2a", 0.482, 0.243, 0.7011], ["O", "2a", 0.1183, 0.9743, 0.9759], ["O", "2a", 0.1535, 0.6569, 0.7815], ["O", "2a", 0.1513, 0.2956, 0.7919], ["O", "2a", 0.248, 0.2903, 0.4734], ["O", "2a", 0.2661, 0.6808, 0.4715], ["O", "2a", 0.3224, 0.2919, 0.1246], ["O", "2a", 0.3306, 0.6679, 0.1184], ["O", "2a", 0.3201, 0.988, 0.6512], ["O", "2a", 0.3877, 0.9856, 0.3156]], "relaxed_in": "r²SCAN", "starting_structure": "a calculated one from the Alexandria database"}, "ground_state": {"method": "r²SCAN", "program": "our DFT code", "energy_above_hull_meV_per_atom": 58, "magnetic_order": "none"}, "run_times": {"this_property": ["Our DFT code, r²SCAN single point with Bader charges (26 atoms, 128 k-points): 21 s on 16 vCPUs (AMD EPYC)."]}}